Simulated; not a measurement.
{"formula": "Si", "space_group": "P6_3/mmc", "property": "lattice thermal conductivity", "of": {"temperature_K": 600}, "method": {"name": "the phonons' Boltzmann equation with three-phonon, four-phonon and isotope scattering, and wave-like tunnelling between branches, on forces from r²SCAN", "program": "The DFT code, phono3py 4.13 and FourPhonon 1.3, with our own scripts for the force constants", "known_error": "In our test of r²SCAN near 300 K on 44 crystals that are bonded in three dimensions, it lay typically 13% above single crystals' measured values and 50% above polycrystals', and one in ten was off by a factor of 2."}, "notes": ["The conductivity is a mean over directions, for the perfect lattice as it is at 0 K, whether or not that survives to this temperature.", "The force constants were fitted to the forces in 84 randomly displaced supercells.", "The strongest bonds set the cubic forces' share, which says little of a loosely held atom.", "The carriers' medians are weighted by the heat that each mode carries, and that of the free path needn't be the product of the other two. These medians follow whichever modes still carry the heat, so more scattering can raise them.", "Branches are counted from the lowest at each wavevector.", "The phonons' mesh has 3,971 wavevectors, and a listed mode's share of the heat is that of all its equivalent wavevectors together. The modes nearest Γ also stand for the longer waves that the mesh misses, so their shares, and those of the lowest frequencies, depend on the mesh.", "The grains' walls are taken to scatter every phonon. The values by axis within one grain have the bulk crystal's tunnelling.", "Wavevectors q are in the reciprocal axes of the conventional cell."], "caution": "The crystal's structure or ground state is in some doubt; see the notes after the results.", "structure": {"cell": {"a": 3.833, "c": 6.341}, "sites": [["Si", "4f", "1/3", "2/3", 0.0631]], "relaxed_in": "r²SCAN", "starting_structure": "a calculated one from the Materials Project"}, "values": {"conductivity_W_per_m_K": 53, "conductivity_by_axis_W_per_m_K": {"a": 55, "b": 55, "c": 47}, "isotopically_pure_conductivity_W_per_m_K": 54, "conductivity_in_100_nm_grains_W_per_m_K": 24, "conductivity_by_axis_within_one_100_nm_grain_W_per_m_K": {"a": 26, "b": 26, "c": 22}, "frequency_below_which_heat_is_carried_in_100_nm_grains_cm-1": {"50%": 163, "90%": 336}, "percent_of_heat_by_the_lowest_three_branches_in_100_nm_grains": 55, "lattice_thermal_diffusivity_mm2_per_s": 27, "isochoric_heat_capacity_MJ_per_m3_K": 1.93, "heat_carriers": {"median_free_path_nm": 110, "median_speed_km_per_s": 4.7, "median_lifetime_ps": 21, "percent_of_heat_capacity_that_carries_half_the_heat": 2.0}, "frequency_below_which_heat_is_carried_cm-1": {"50%": 112, "90%": 241}, "percent_of_heat_by_frequency_cm-1": {"0 to 50": 19, "50 to 100": 26, "100 to 150": 20, "150 to 200": 19, "200 to 250": 7, "250 to 300": 3, "300 to 350": 2, "over 350": 5}, "percent_of_heat_by_branch": {"1": 25, "2": 24, "3": 23, "4": 10, "5": 12, "6": 2, "7 to 12": 5}, "modes_that_carry_the_most_heat": [{"branch": 3, "at": "q = (1/19, 0, 1/11)", "equivalent_wavevectors": 12, "frequency_cm-1": 62, "speed_km_per_s": 8.6, "lifetime_ps": 130, "percent_of_heat": 4.2}, {"branch": 3, "at": "q = (1/19, 0, 0)", "equivalent_wavevectors": 6, "frequency_cm-1": 48, "speed_km_per_s": 9.1, "lifetime_ps": 180, "percent_of_heat": 4.0}, {"branch": 1, "at": "q = (1/19, 0, 1/11)", "equivalent_wavevectors": 12, "frequency_cm-1": 36, "speed_km_per_s": 4.9, "lifetime_ps": 240, "percent_of_heat": 2.7}, {"branch": 1, "at": "q = (1/19, 0, 0)", "equivalent_wavevectors": 6, "frequency_cm-1": 24, "speed_km_per_s": 4.6, "lifetime_ps": 430, "percent_of_heat": 2.5}, {"branch": 2, "at": "q = (1/19, 0, 0)", "equivalent_wavevectors": 6, "frequency_cm-1": 28, "speed_km_per_s": 5.2, "lifetime_ps": 330, "percent_of_heat": 2.4}, {"branch": 2, "at": "q = (1/19, 0, 1/11)", "equivalent_wavevectors": 12, "frequency_cm-1": 42, "speed_km_per_s": 5.7, "lifetime_ps": 140, "percent_of_heat": 2.1}, {"branch": 3, "at": "q = (1/19, 1/19, 1/11)", "equivalent_wavevectors": 12, "frequency_cm-1": 90, "speed_km_per_s": 8.4, "lifetime_ps": 57, "percent_of_heat": 1.5}, {"branch": 3, "at": "q = (0, 0, 1/11)", "equivalent_wavevectors": 2, "frequency_cm-1": 47, "speed_km_per_s": 9.7, "lifetime_ps": 160, "percent_of_heat": 1.3}], "heat_capacity_weighted_anharmonic_linewidth_percent_of_frequency": 0.74, "cubic_forces_at_classical_thermal_displacements_percent_of_harmonic": 19, "four_phonon_percent_of_heat_carrying_phonons_scattering": 14, "tunnelling_percent_of_conductivity": 0}, "ground_state": {"method": "r²SCAN", "program": "dft", "energy_above_hull_meV_per_atom": 13, "magnetic_order": "none"}, "notes_on_the_results": {"notes": ["The conductivity would be 19% higher without four-phonon scattering, and 2% lower in the relaxation-time approximation.", "Our own correction for the longest sound waves, which phono3py's mesh samples poorly, gives 9% of the conductivity.", "By the fitted force constants, the lowest optical mode at Γ is 108 cm⁻¹, moving the atoms mostly perpendicular to c; and the lowest mode of the waves that double the cell, at A, is 93 cm⁻¹, moving the atoms mostly perpendicular to c.", "A separate calculation of its harmonic spectrum, by frozen waves, found no imaginary mode at its own wavevectors.", "The remaining notes are on the crystal's structure and ground state.", "Another structure of this formula, a measured one (COD 4104917) in space group Fd-3m, lies 13 meV per atom below the crystal.", "At its size, the gap in r²SCAN is typically 20 to 40% too narrow, by our tests, and can be under half the real one."]}, "run_times": {"this_property": ["Drawing of randomly displaced supercells: 1 s on 4 vCPUs (AMD EPYC).", "r²SCAN single point, 74 runs: from 5 s (20 atoms, 15 k-points) to 14 s (28 atoms, 18 k-points) on 4 vCPUs (AMD EPYC), summing to 11 min.", "r²SCAN single point, 14 runs: from 7 s (32 atoms, 24 k-points) to 11 s (32 atoms, 18 k-points) on 16 vCPUs (AMD EPYC), summing to 1.9 min.", "phono3py and FourPhonon, phonon Boltzmann transport with three-phonon scattering and randomly sampled four-phonon processes, after a fit of force constants to given forces (4 atoms, 3,971 three-phonon q-points): 3.6 min on 16 vCPUs (AMD EPYC).", "Together these used 2.2 vCPU-hours."]}}